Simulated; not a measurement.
{"formula": "Ge4Te3Se", "space_group": "R3m", "property": "a calculation that gave no result", "of": {"calculation": "a search for hops in a learned potential", "settings": {"ion": "Se", "by": "interstitial"}}, "method": {"name": "a search for hops in a learned potential, for the crystal as relaxed in r²SCAN+rVV10", "program": "UPET 0.3.1, and the DFT code"}, "notes": ["The remaining notes are on the crystal's structure and ground state.", "The ground state's two gaps alone don't show whether spin–orbit coupling has inverted the bands."], "caution": "The crystal's structure or ground state is in some doubt; see the notes after the results.", "structure": {"cell": {"a": 8.236, "c": 10.785}, "sites": [["Ge", "3a", 0, 0, 0], ["Ge", "9b", 0.1575, 0.8425, 0.3335], ["Te", "9b", 0.1664, 0.8336, 0.802], ["Se", "3a", 0, 0, 0.4559]], "relaxed_in": "r²SCAN+rVV10", "starting_structure": "an ordered model of a disordered alloy, made by putting other elements into a structure from the Materials Project or the Crystallography Open Database and relaxing it with the learned potential PET-OMat"}, "ground_state": {"method": "r²SCAN+rVV10", "program": "dft", "energy_above_hull_meV_per_atom": 47, "magnetic_order": "none"}, "notes_on_the_results": {"notes": ["No barrier is given for interstitial Se, since the search in the learned potential failed to reach the saddle of a hop that may decide the barrier, and a second search, in PET-OMat, gave no sound path either. So DFT had no sound path to calculate. The search ran in the learned potential PET-MAD, in a supercell of 64 atoms that repeats every 11.9 Å, with the crystal's lattice held. The interstitial and its saddles were then relaxed again in a cell of 256 atoms (20.3 Å), whose energies are given. The potential has no notion of charge. The interstitial can rest in several forms. Form A is a pair of Se atoms 2.30 Å apart that share one Se site. Form B, which is 0.11 eV higher, is a pair of Se atoms 2.30 Å apart that share one Se site. Form C, which is 0.35 eV higher, is at (0.00, 0.28, 0.29), with 2 Ge at 2.44 to 2.77 Å and 1 Te at 2.59 Å (1 atom of Ge has moved 2.1 Å). Form D, which is 0.71 eV higher, is at (0.32, 0.05, 0.99), with 2 Ge at 2.40 to 2.70 Å and 2 Te at 2.60 to 2.87 Å. Energies are counted from the interstitial's lowest form. The interstitial's lowest hops are one from form A to form B, in which the interstitial only turns in place, 2 atoms moving by 1.38 and 1.26 Å, with its saddle at 0.29 eV; one from form B to form B, in which the interstitial only turns in place, 2 atoms moving by 1.34 and 1.33 Å, at 0.33 eV; one from form C to form C, of 2.33 Å along a, at 0.75 eV; one from form D to form D, of 3.01 Å along a, at 0.76 eV; one from form C to form D, of 2.81 Å, at 0.76 eV. Of 28 candidate hops, 7 were followed to a saddle. As the potential relaxes them, without DFT, the hops that it followed to a saddle cross the crystal in the ab plane at 0.80 eV, which is at best an upper limit. That figure doesn't count as a value. Halfway along, and roughly relaxed by the potential in the smaller cell, 2 hops whose saddles weren't reached lie at 0.44 eV (though its saddle is probably over 0.66) and 0.46 eV (though its saddle is probably over 0.66). The search broke down there, so that is no result. Their bands had their highest images at 12.57 eV and 11.91 eV when given up, which is no result either. The search was then repeated with PET-OMat as the potential. As the potential relaxes them, without DFT, the hops that it followed to a saddle cross the crystal in the ab plane at 0.82 eV, which is at best an upper limit. That figure doesn't count as a value. Halfway along, and roughly relaxed by the potential in the smaller cell, 2 hops whose saddles weren't reached lie at 0.56 eV (though its saddle is probably over 0.70) and 0.62 eV (though its saddle is probably over 0.70). The search broke down there, so that is no result. Their bands had their highest images at 6.61 eV and 4.21 eV when given up, which is no result either. Every barrier, place, length and energy here, but the perfect crystal's, comes from structures that the learned potential relaxed and DFT didn't. Fixed settings of the search for hops, unless a run says otherwise: BFGS relaxes the defect's forms to 0.015 eV/Å or for 150 steps, whichever comes first. A band starts with 5 to 9 images between its ends, and has springs of 1 eV/Å² and the improved tangent. FIRE moves it to 0.3 eV/Å or for 25 steps, and then, with its top image climbing and looser limits for the others, to 0.04 eV/Å or for 80 steps. A band that passes a resting place is split there. A top image that hasn't settled is then moved on its own, by BFGS. A hop is given up if its ends relax to other places, if over 0.12 eV/Å is left on its top image, or if an atom jumps over 2.2 Å between images. In a larger cell BFGS relaxes each form and saddle to 0.01 eV/Å or for 110 steps, with a saddle kept from moving along its band. Any band still running 120 minutes into the search is stopped, and so is any relaxation at 180 minutes. Within one search, any second potential only recalculates the energies, with no atom moved, and its figures aren't given here.", "The remaining notes are on the crystal's structure and ground state.", "In r²SCAN+rVV10, a gap as narrow as this crystal's is often half the real one, or less."]}, "run_times": {"this_calculation": ["The learned potential PET-MAD, relaxations and nudged elastic bands for an interstitial's hops (65 atoms, at least 7 paths, minima and saddles relaxed again with 257 atoms): 50 min on 16 vCPUs (AMD EPYC).", "The learned potential PET-OMat, relaxations and nudged elastic bands for an interstitial's hops (65 atoms, at least 8 paths, minima and saddles relaxed again with 257 atoms): 38 min on 16 vCPUs (AMD EPYC).", "Together these used 23 vCPU-hours."]}}